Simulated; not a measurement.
{"series": "The ions of TaH₄₋ₙFₙ, in the gas", "what_changes": "the number of H ligands that F replaces, n", "about": "These values are gathered from the members' own records, and the series may have further members that aren't given here. A pair of members is compared in the methods that have both. The methods disagree on it if two put it in opposite orders, each by more than any stated margin, and it's otherwise too close to tell if one is within that margin. Signs are counted likewise. A percentage is null where the mean size is within the margin. Agreement between methods doesn't show that they're right.", "quantities": [{"quantity": "the vertical ionisation energy, in eV", "methods_and_checks": ["Single points in PySCF, in a triple-zeta basis with diffuse functions (quadruple zeta for CCSD(T)), on ωB97X-D3(BJ) structures, with a shared spin–orbit shift and, unless the value is vertical, zero-point energy. A member may never have been made. The check that follows covers only the members that are marked as within it. On 24 measured vertical ionisation energies of transition metals' compounds (d⁰ and d¹⁰ halides and oxides, metallocenes and two carbonyls), ωB97M-V is off by a mean of 0.22 eV (2.3%), which passes the limit of 5% that was set beforehand, as do its trends."], "members": [{"member": "TaH4", "ωB97M-V": 7.94, "PBE0-D3(BJ)": 7.91, "r²SCAN-D4": 7.9, "B2GP-PLYP-D3(BJ)": 7.85, "CCSD(T)": 7.84}, {"member": "TaH2F2", "ωB97M-V": 8.4, "PBE0-D3(BJ)": 8.4, "r²SCAN-D4": 8.35, "B2GP-PLYP-D3(BJ)": 8.32, "CCSD(T)": 8.33}, {"member": "TaHF3", "ωB97M-V": 8.56, "PBE0-D3(BJ)": 8.55, "r²SCAN-D4": 8.47, "B2GP-PLYP-D3(BJ)": 8.46, "CCSD(T)": 8.45}], "agreement": {"margin": 0.05, "all methods": {"on_each_member's_sign": {"agree": 3, "disagree": 0}, "on_each_pair's_order": {"agree": 3, "disagree": 0}}, "PBE0-D3(BJ) against ωB97M-V": {"on_each_member's_sign": {"agree": 3, "disagree": 0}, "on_each_pair's_order": {"agree": 3, "disagree": 0}, "mean_difference": -0.0133, "mean_absolute_difference_as_percent_of_the_mean_size": 0.2, "mean_absolute_difference_in_changes_between_members_as_percent_of_their_mean_size": 4.8}, "r²SCAN-D4 against ωB97M-V": {"on_each_member's_sign": {"agree": 3, "disagree": 0}, "on_each_pair's_order": {"agree": 3, "disagree": 0}, "mean_difference": -0.06, "mean_absolute_difference_as_percent_of_the_mean_size": 0.7, "mean_absolute_difference_in_changes_between_members_as_percent_of_their_mean_size": 8.1}, "B2GP-PLYP-D3(BJ) against ωB97M-V": {"on_each_member's_sign": {"agree": 3, "disagree": 0}, "on_each_pair's_order": {"agree": 3, "disagree": 0}, "mean_difference": -0.09, "mean_absolute_difference_as_percent_of_the_mean_size": 1.1, "mean_absolute_difference_in_changes_between_members_as_percent_of_their_mean_size": 3.2}, "CCSD(T) against ωB97M-V": {"on_each_member's_sign": {"agree": 3, "disagree": 0}, "on_each_pair's_order": {"agree": 3, "disagree": 0}, "mean_difference": -0.0933, "mean_absolute_difference_as_percent_of_the_mean_size": 1.1, "mean_absolute_difference_in_changes_between_members_as_percent_of_their_mean_size": 6.5}}}, {"quantity": "the adiabatic ionisation energy, in eV", "methods_and_checks": ["Single points in PySCF, in a triple-zeta basis with diffuse functions (quadruple zeta for CCSD(T)), on ωB97X-D3(BJ) structures, with a shared spin–orbit shift and, unless the value is vertical, zero-point energy. A member may never have been made. Each ion has the lowest form that any start reached. Other isomers weren't searched for, and may lie lower. The check that follows covers only the members that are marked as within it. On 23 measured adiabatic ionisation energies of transition metals' compounds (small oxides, carbonyls, Cp compounds and three monofluorides), ωB97M-V is off by a mean of 0.22 eV (2.9%), which passes the limit of 5% that was set beforehand, as do its trends."], "members": [{"member": "TaH4", "ωB97M-V": 7.9, "PBE0-D3(BJ)": 7.89, "r²SCAN-D4": 7.88, "B2GP-PLYP-D3(BJ)": 7.83, "CCSD(T)": 7.85}, {"member": "TaH2F2", "ωB97M-V": 8.08, "PBE0-D3(BJ)": 8.04, "r²SCAN-D4": 7.99, "B2GP-PLYP-D3(BJ)": 8.02, "CCSD(T)": 8.07}, {"member": "TaHF3", "ωB97M-V": 7.68, "PBE0-D3(BJ)": 7.65, "r²SCAN-D4": 7.6, "B2GP-PLYP-D3(BJ)": 7.61, "CCSD(T)": 7.64}], "agreement": {"margin": 0.05, "all methods": {"on_each_member's_sign": {"agree": 3, "disagree": 0}, "on_each_pair's_order": {"agree": 3, "disagree": 0}}, "PBE0-D3(BJ) against ωB97M-V": {"on_each_member's_sign": {"agree": 3, "disagree": 0}, "on_each_pair's_order": {"agree": 3, "disagree": 0}, "mean_difference": -0.0267, "mean_absolute_difference_as_percent_of_the_mean_size": 0.3, "mean_absolute_difference_in_changes_between_members_as_percent_of_their_mean_size": 7.5}, "r²SCAN-D4 against ωB97M-V": {"on_each_member's_sign": {"agree": 3, "disagree": 0}, "on_each_pair's_order": {"agree": 3, "disagree": 0}, "mean_difference": -0.0633, "mean_absolute_difference_as_percent_of_the_mean_size": 0.8, "mean_absolute_difference_in_changes_between_members_as_percent_of_their_mean_size": 17.5}, "B2GP-PLYP-D3(BJ) against ωB97M-V": {"on_each_member's_sign": {"agree": 3, "disagree": 0}, "on_each_pair's_order": {"agree": 3, "disagree": 0}, "mean_difference": -0.0667, "mean_absolute_difference_as_percent_of_the_mean_size": 0.8, "mean_absolute_difference_in_changes_between_members_as_percent_of_their_mean_size": 2.5}, "CCSD(T) against ωB97M-V": {"on_each_member's_sign": {"agree": 3, "disagree": 0}, "on_each_pair's_order": {"agree": 3, "disagree": 0}, "mean_difference": -0.0333, "mean_absolute_difference_as_percent_of_the_mean_size": 0.4, "mean_absolute_difference_in_changes_between_members_as_percent_of_their_mean_size": 10.0}}}, {"quantity": "the adiabatic electron affinity, in eV", "methods_and_checks": ["Single points in PySCF, in a triple-zeta basis with diffuse functions (quadruple zeta for CCSD(T)), on ωB97X-D3(BJ) structures, with a shared spin–orbit shift and, unless the value is vertical, zero-point energy. A member may never have been made. Each ion has the lowest form that any start reached. Other isomers weren't searched for, and may lie lower. The check that follows covers only the members that are marked as within it. On 36 measured adiabatic electron affinities of transition metals' compounds (mostly oxides and carbonyls, with only two halides), ωB97M-V is off by a mean of 0.20 eV (9.8%), which passes the limit of 12% that was set beforehand, as do its trends."], "members": [{"member": "TaH4", "ωB97M-V": 1.28, "PBE0-D3(BJ)": 1.29, "r²SCAN-D4": 1.37, "B2GP-PLYP-D3(BJ)": 1.18, "CCSD(T)": 1.27}, {"member": "TaH2F2", "note": "The triplet of TaH2F2⁻ lies too close to its singlet to be sure of its spin.", "ωB97M-V": 0.7, "PBE0-D3(BJ)": 0.6, "r²SCAN-D4": 0.6, "B2GP-PLYP-D3(BJ)": 0.69, "CCSD(T)": 0.79}, {"member": "TaHF3", "ωB97M-V": 1.24, "PBE0-D3(BJ)": 1.06, "r²SCAN-D4": 1.01, "B2GP-PLYP-D3(BJ)": 1.22, "CCSD(T)": 1.34}], "agreement": {"margin": 0.05, "all methods": {"on_each_member's_sign": {"agree": 3, "disagree": 0}, "on_each_pair's_order": {"agree": 2, "disagree": 1}}, "PBE0-D3(BJ) against ωB97M-V": {"on_each_member's_sign": {"agree": 3, "disagree": 0}, "on_each_pair's_order": {"agree": 2, "disagree": 0, "too_close_to_tell": 1}, "mean_difference": -0.09, "mean_absolute_difference_as_percent_of_the_mean_size": 9.0, "mean_absolute_difference_in_changes_between_members_as_percent_of_their_mean_size": 32.8}, "r²SCAN-D4 against ωB97M-V": {"on_each_member's_sign": {"agree": 3, "disagree": 0}, "on_each_pair's_order": {"agree": 2, "disagree": 0, "too_close_to_tell": 1}, "mean_difference": -0.08, "mean_absolute_difference_as_percent_of_the_mean_size": 13.0, "mean_absolute_difference_in_changes_between_members_as_percent_of_their_mean_size": 55.2}, "B2GP-PLYP-D3(BJ) against ωB97M-V": {"on_each_member's_sign": {"agree": 3, "disagree": 0}, "on_each_pair's_order": {"agree": 2, "disagree": 0, "too_close_to_tell": 1}, "mean_difference": -0.0433, "mean_absolute_difference_as_percent_of_the_mean_size": 4.0, "mean_absolute_difference_in_changes_between_members_as_percent_of_their_mean_size": 15.5}, "CCSD(T) against ωB97M-V": {"on_each_member's_sign": {"agree": 3, "disagree": 0}, "on_each_pair's_order": {"agree": 2, "disagree": 0, "too_close_to_tell": 1}, "mean_difference": 0.06, "mean_absolute_difference_as_percent_of_the_mean_size": 6.2, "mean_absolute_difference_in_changes_between_members_as_percent_of_their_mean_size": 19.0}}}, {"quantity": "the peak of the total cross section for ionisation by electrons, in Å²", "methods_and_checks": ["The binary-encounter-Bethe (BEB) model, on PySCF's Hartree–Fock orbitals with its threshold moved to DFT's ionisation energy, or on G₀W₀'s levels from ωB97X-D3(BJ). Both have core potentials beyond Ne. On 1 measured peak cross section of a transition metal's compound, BEB on Hartree–Fock's levels is off by 0.30 Å² (2.0%), but that is too few to judge."], "members": [{"member": "TaH4", "BEB on Hartree–Fock's levels": 7.04, "BEB on G₀W₀'s levels": 7.71}, {"member": "TaH2F2", "BEB on Hartree–Fock's levels": 6.86, "BEB on G₀W₀'s levels": 7.97}, {"member": "TaHF3", "BEB on Hartree–Fock's levels": 6.98, "BEB on G₀W₀'s levels": 8.32}], "agreement": {"BEB on G₀W₀'s levels against BEB on Hartree–Fock's levels": {"on_each_member's_sign": {"agree": 3, "disagree": 0}, "on_each_pair's_order": {"agree": 1, "disagree": 2}, "mean_difference": 1.04, "mean_absolute_difference_as_percent_of_the_mean_size": 14.9, "mean_absolute_difference_in_changes_between_members_as_percent_of_their_mean_size": 372.2}}}, {"quantity": "the mean static electronic polarisability, in Å³", "methods_and_checks": ["ωB97M-V without its VV10 term, in PySCF, with all electrons in x2c-TZVPPall and diffuse functions. The polarisability is the electronic part alone, from the dipole in small static fields. The check that follows covers only the members that are marked as within it. On 16 measured polarisabilities (of hydrides, halides, three metallocenes and OsO4), ωB97M-V is off by a mean of 0.31 Å³ (3.6%), which passes the limit of 6% that was set beforehand, as do its trends."], "members": [{"member": "TaH4", "ωB97M-V": 7.52}, {"member": "TaH2F2", "ωB97M-V": 6.43}, {"member": "TaHF3", "ωB97M-V": 6.28}]}]}